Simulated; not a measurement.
{"formula": "Fe2Pd5Pt", "space_group": "Pbam", "property": "relaxed structure and formation energy", "method": {"name": "r²SCAN", "program": "dft", "known_error": "On magnetic metals in our tests, it missed measured formation enthalpies by 0.08 eV per atom and volumes by 2% on average. Its competing phases and elements may have used any of our builds. Put on one zero, their energies agreed within 0.13 meV per atom in nine of ten, but about one magnetic run in fifty ended in another state."}, "notes": ["A learned potential took the relaxation's first steps, and DFT finished it. No distortion of lower symmetry was looked for, except any that an order of spins or orbitals brings, so the crystal may be unstable against one.", "The values with spin–orbit coupling rest on a further run, with no atom moved and the spins started along c. All the others leave it out.", "The hull is built from a list of measured and predicted phases of these elements, in the same method. Most of those were relaxed by a learned potential and then loosely by DFT, which in a few left the potential's cell as it was.", "In our tests the cohesive energies of 22 transition metals missed by 0.4 eV per atom on average, and a compound carries its elements' errors in proportion.", "The states at the Fermi level are averaged over about 0.1 eV.", "A label such as Pd1 counts that element's sites, in the structure's order.", "The formation energy is relative to ferromagnetic bcc Fe, fcc Pd (ferromagnetic in r²SCAN, unlike the real metal; the moments lower that metal by about 10 meV per Pd atom) and fcc Pt.", "Our list of phases has no other structure of this formula, so none was compared.", "r²SCAN puts the magnetic metals Cr, Fe and Co too low in energy beside many of their compounds, so one that has been made can seem unstable, most of all where that element is among its competing phases. In our tests, the formation energies of CoSb, Co₂P, Zr₂Co, HfCo₂, FeGe, FeSi and Cr₃Si lay about 0.1 to 0.2 eV per atom above measured ones, but those of Pt's alloys with Cr or Fe (CrPt₃, FePt, FePt₃ and Fe₃Pt) lay about as far below.", "r²SCAN can give a metal moments that are too large, or that the real one lacks, and can choose the wrong order."], "values": {"formation_energy_eV_per_atom": -0.184, "energy_above_hull_meV_per_atom": 6, "cohesive_energy_eV_per_atom": 4.62, "band_gap_eV": 0.0, "states_at_fermi_level_per_eV_per_atom": 0.51, "unenhanced_sommerfeld_coefficient_mJ_per_K2_per_mol_of_atoms": 1.21, "density_g_per_cm3": 12.06, "volume_Å3_per_atom": 14.44, "magnetic_order": "ferromagnetic", "kind_of_order_is_decided_in_this_method": true, "net_moment_μB_per_formula_unit": 9.09, "formation_energy_with_spin_orbit_eV_per_atom": -0.179, "band_gap_with_spin_orbit_eV": 0.0, "states_at_fermi_level_with_spin_orbit_per_eV_per_atom": 0.53, "dimensions_of_bonding": 3, "is_polar": false, "nearest_neighbours_Å": {"Fe–Pt": 2.71, "Fe–Pd": 2.72, "Pd–Pd": 2.73}, "neighbours": {"Fe": "2 Pt at 2.71 Å and 10 Pd at 2.72 to 2.75 Å [cuboctahedron]", "Pd1": "6 Pd at 2.73 Å, 2 Pt at 2.74 Å and 4 Fe at 2.74 Å [cuboctahedron]", "Pd2": "4 Fe at 2.72 to 2.75 Å, 6 Pd at 2.73 Å and 2 Pt at 2.74 Å [cuboctahedron]", "Pd3": "7 Pd (5 at 2.73 and 2 at 2.74 Å), 4 Fe at 2.74 Å and 1 Pt at 2.74 Å [cuboctahedron]", "Pt": "4 Fe at 2.71 Å and 8 Pd at 2.74 Å [cuboctahedron]"}, "shortest_distances_of_other_pairs_Å": {"Fe–Fe": 3.82, "Pt–Pt": 3.86}, "lowest_mixture_of_other_formulas": [{"formula": "Fe2Pd7", "space_group": "Fmmm", "share_of_atoms": 0.75, "formation_energy_eV_per_atom": -0.157, "structure_is_by_analogy": true}, {"formula": "FePdPt2", "space_group": "P4/mmm", "share_of_atoms": 0.167, "formation_energy_eV_per_atom": -0.261, "structure_is_by_analogy": true}, {"formula": "FePt", "space_group": "P4/mmm", "share_of_atoms": 0.083, "formation_energy_eV_per_atom": -0.341, "structure_is_from": "the Materials Project"}], "energy_above_that_mixture_meV_per_atom": 6}, "structure": {"cell": {"a": 5.471, "b": 10.946, "c": 3.857}, "sites": [["Fe", "4g", 0.2453, 0.3761, 0], ["Pd", "2b", 0, 0, 0.5], ["Pd", "4g", 0.2473, 0.1258, 0], ["Pd", "4h", 0.004, 0.7502, 0.5], ["Pt", "2d", 0, 0.5, 0.5]], "relaxed_in": "r²SCAN", "before_relaxation": {"source": "a calculated one from the Alexandria database", "space_group": "Pbam", "cell": {"a": 5.52, "b": 11.042, "c": 3.881}, "sites": [["Fe", "4g", 0.2465, 0.3761, 0], ["Pd", "2b", 0, 0, 0.5], ["Pd", "4g", 0.2486, 0.1253, 0], ["Pd", "4h", 0.0019, 0.7498, 0.5], ["Pt", "2d", 0, 0.5, 0.5]]}}, "run_times": {"relaxation_and_ground_state": ["The learned potential PET-OMat, first guess at the structure, which DFT may not use (16 atoms): 10 s on 4 vCPUs (Intel Xeon).", "r²SCAN single point, 2 runs (16 atoms): 30 s (180 k-points, light settings) and 34 s (48 k-points, spin-polarised) on 4 vCPUs (Intel Xeon).", "r²SCAN single point, 20 runs (spin-polarised): from 13 s (16 atoms, 180 k-points, light settings) to 3.8 min (64 atoms, 60 k-points, light settings) on 16 vCPUs, summing to 15 min.", "r²SCAN relaxation, 3 runs (spin-polarised): from 40 s (16 atoms, 180 k-points, 4 steps) to 70 s (32 atoms, 210 k-points, 4 steps) on 16 vCPUs, summing to 2.6 min.", "r²SCAN single point with band energies (16 atoms, 420 k-points, bands at 195 k-points, spin-polarised): 97 s on 16 vCPUs (Intel Xeon).", "r²SCAN single point with density of states (16 atoms, 108 k-points, 864-point k-mesh for the density of states, spin-polarised): 40 s on 16 vCPUs (Intel Xeon).", "r²SCAN+SOC single point with density of states (16 atoms, 108 k-points, 864-point k-mesh for the density of states): 86 s on 16 vCPUs (AMD EPYC).", "Together these used 5.7 vCPU-hours."]}}